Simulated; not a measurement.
{"formula": "NaSnBrCl2", "space_group": "P2_1/m", "property": "relaxed structure and formation energy", "method": {"name": "r²SCAN+rVV10", "program": "dft", "known_error": "On layered crystals in our tests, it missed measured formation enthalpies by 0.08 eV per atom and volumes by 1.9% on average. Its competing phases and elements may have used any of our builds. Put on one zero, their energies agreed within 0.13 meV per atom in nine of ten, but about one magnetic run in fifty ended in another state."}, "notes": ["The values with spin–orbit coupling rest on a further run, with no atom moved. All the others leave it out.", "The hull is built from a list of measured and predicted phases of these elements, in the same method. Most of those were relaxed by a learned potential and then loosely by DFT, which in a few left the potential's cell as it was.", "A label such as Cl1 counts that element's sites, in the structure's order.", "The formation energy is relative to bcc Na, grey Sn, solid Br₂ and Cl₂ molecules.", "Our list of phases has no other structure of this formula, so none was compared.", "The gap of a halide in r²SCAN+rVV10 is typically 25 to 35% too narrow, by our tests."], "caution": "Some of these results are doubtful; see the notes after them.", "structure": {"cell": {"a": 6.274, "b": 5.249, "c": 8.734, "beta": 74.94}, "sites": [["Na", "2e", 0.1703, 0.25, 0.0915], ["Sn", "2e", 0.2521, 0.25, 0.5832], ["Br", "2e", 0.5268, 0.25, 0.2303], ["Cl", "2e", -0.0483, 0.25, 0.8552], ["Cl", "2e", 0.9063, 0.25, 0.4452]], "relaxed_in": "r²SCAN+rVV10", "before_relaxation": {"source": "a calculated one from the Alexandria database", "space_group": "P2_1/m", "cell": {"a": 7.072, "b": 5.177, "c": 9.406, "beta": 91.73}, "sites": [["Na", "2e", 0.0871, 0.25, 0.1502], ["Sn", "2e", 0.2585, 0.25, 0.5986], ["Br", "2e", 0.4412, 0.25, 0.3158], ["Cl", "2e", 0.0613, 0.25, 0.8566], ["Cl", "2e", 0.9175, 0.25, 0.4222]]}}, "values": {"formation_energy_eV_per_atom": -1.391, "energy_above_hull_meV_per_atom": 91, "cohesive_energy_eV_per_atom": 3.13, "band_gap_eV": 2.84, "gap_is_direct": false, "least_direct_gap_eV": 2.99, "density_g_per_cm3": 3.5, "volume_Å3_per_atom": 27.78, "magnetic_order": "none", "formation_energy_with_spin_orbit_eV_per_atom": -1.384, "band_gap_with_spin_orbit_eV": 2.78, "least_direct_gap_with_spin_orbit_eV": 2.92, "dimensions_of_bonding": 2, "is_polar": false, "nearest_neighbours_Å": {"Sn–Cl": 2.62, "Na–Cl": 2.74, "Na–Br": 2.81}, "neighbours": {"Na": "4 Cl (2 at 2.74, 1 at 2.76 and 1 at 3.10 Å) and 1 Br at 2.81 Å", "Sn": "4 Cl (1 at 2.62, 1 at 2.74 and 2 at 2.84 Å) and 1 Br at 3.12 Å [2 more Br at 3.55 Å]", "Br": "1 Na at 2.81 Å and 1 Sn at 3.12 Å", "Cl1": "1 Sn at 2.62 Å and 3 Na (2 at 2.74 and 1 at 2.76 Å)", "Cl2": "3 Sn (1 at 2.74 and 2 at 2.84 Å) and 1 Na at 3.10 Å"}, "shortest_distances_of_other_pairs_Å": {"Na–Na": 3.97}, "lowest_mixture_of_other_formulas": [{"formula": "SnBrCl", "space_group": "Pnma", "share_of_atoms": 0.6, "formation_energy_eV_per_atom": -1.038, "structure_is_from": "OQMD"}, {"formula": "NaCl", "space_group": "Fm-3m", "share_of_atoms": 0.4, "formation_energy_eV_per_atom": -2.147, "structure_is_from": "the Materials Project"}], "energy_above_that_mixture_meV_per_atom": 91}, "notes_on_the_results": {"notes": ["DFT reaches this structure both by itself and after a learned potential has taken the relaxation's first steps. No distortion of lower symmetry was looked for, except any that an order of spins or orbitals brings, so the crystal may be unstable against one.", "The crystal's relaxation moved far from the starting structure.", "Through its 1 Br and 4 Cl, Na shares edges with 2 Na and 3 Sn, and corners with 2 Na (Na–Cl–Na 147°) and 1 Sn. Through its 1 Br and 4 Cl, Sn shares edges with 3 Na and 2 Sn, and corners with 1 Na and 2 Sn (Sn–Cl–Sn 135°).", "The strongest bonds, judged by their lengths, form layers, and the shortest contact between those is Br–Cl at 3.39 Å.", "No moments survive from a start with parallel spins.", "The band gap is indirect, from a point near k = (0.17, 0.37, −0.29) to a point near k = (0.5, 0.33, 0.5). The least direct gap lies at a point near k = (0.47, 0.33, −0.04). Here k is in the reciprocal axes of the conventional cell."]}, "run_times": {"relaxation_and_ground_state": ["The learned potential PET-MAD, first guess at the structure, which DFT may not use (10 atoms): 9 s on 4 vCPUs (AMD EPYC).", "r²SCAN+rVV10 single point, 3 runs (10 atoms): from 5 s (24 k-points) to 41 s (32 k-points, spin-polarised) on 4 vCPUs (Intel Xeon), summing to 63 s.", "r²SCAN+rVV10 relaxation, 3 runs (10 atoms): from 4 s (36 k-points, 3 steps) to 51 s (32 k-points, 16 steps) on 16 vCPUs, summing to 65 s.", "r²SCAN+rVV10 relaxation, 3 runs (10 atoms): from 6 s (24 k-points, 2 steps) to 20 s (18 k-points, 11 steps) on 4 vCPUs (Intel Xeon), summing to 43 s.", "r²SCAN+rVV10 single point with band energies, 2 runs (10 atoms, 36 k-points): 5 s (bands at 98 k-points) and 9 s (bands at 61 k-points) on 16 vCPUs.", "r²SCAN+rVV10+SOC single point with band energies (10 atoms, 24 k-points, bands at 17 k-points): 6 s on 16 vCPUs (Intel Xeon).", "Together these used 30 vCPU-minutes."]}}